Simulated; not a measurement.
{"formula": "K3Ca2UO6", "space_group": "C2/m", "property": "electric field gradients and quadrupole couplings", "method": {"name": "r²SCAN+U (U = 1 eV on uranium)", "program": "dft", "known_error": "In our tests on 74 crystals, none a known magnet or with a U, 83 quadrupole couplings lay typically 10% from the measured ones, but small ones can be far off, and in four salts with nearly degenerate d orbitals Fe's Mössbauer splittings were mostly 1.6 to 3 times too large."}, "notes": ["The gradients are for atoms at rest. Vzz is the tensor's principal value of largest size. A coupling is the size of eQVzz/h, for the isotope's tabulated quadrupole moment Q (Stone, IAEA, INDC(NDS)-0833, 2021). A site's number counts its element's sites in the structure's order.", "Spin–orbit coupling is left out, which can move the gradients at and beside U. In our tests it moved some heavy elements' by next to nothing, and Bi's in Bi₂Se₃ by over half.", "The gradients are those of the magnetic state, whose order, uneven filling of the orbitals or slight distortion can give a site a gradient or an asymmetry that the structure's symmetry forbids. Where it makes a site's atoms differ, the largest is given. An NQR line leaves out the hyperfine field of that order, which would split it.", "The remaining notes are on the crystal's structure and ground state.", "The ground state's moments on uranium are the spins alone, without the orbital moments that spin–orbit coupling brings. The real moments on uranium, and their order, may be quite different, or they may vanish.", "In our tests on UO₂, CeO₂ and CeF₃, the gap in r²SCAN+U was about 1 to 3 eV too narrow (against the measured gaps in Chen and Kaltsoyannis, J. Phys. Chem. C 126, 11426, 2022; Lukens et al., Chemical Science, 2023; and Itoh et al., Journal of Luminescence, 2009).", "With spin–orbit coupling a gap in r²SCAN+U is usually too narrow, so it needn't be nearer the real one than the gap without.", "r²SCAN+U can choose the wrong magnetic order, or give one to a crystal that really has none."], "caution": "The crystal's structure or ground state is in some doubt; see the notes after the results.", "values": {"sites": {"K1": {"Vzz_1e21_V_per_m2": -4.5, "asymmetry": 0.09, "Vzz_axis": "at 38° to its shortest bond (to O)", "isotope": "39K", "quadrupole_coupling_size_MHz": 6.55, "highest_NQR_line_MHz": 3.28}, "K2": {"Vzz_1e21_V_per_m2": -3.95, "asymmetry": 0.07, "Vzz_axis": "at 36° to its shortest bond (to O)", "isotope": "39K", "quadrupole_coupling_size_MHz": 5.76, "highest_NQR_line_MHz": 2.88}, "Ca": {"Vzz_1e21_V_per_m2": 2.9, "asymmetry": 0.04, "isotope": "43Ca", "quadrupole_coupling_size_MHz": 2.86, "highest_NQR_line_MHz": 0.612}, "U": {"Vzz_1e21_V_per_m2": null}, "O1": {"Vzz_1e21_V_per_m2": 0.33, "asymmetry": 0.1, "isotope": "17O", "quadrupole_coupling_size_MHz": 0.207, "highest_NQR_line_MHz": 0.062}, "O2": {"Vzz_1e21_V_per_m2": 0.34, "asymmetry": 0.13, "isotope": "17O", "quadrupole_coupling_size_MHz": 0.212, "highest_NQR_line_MHz": 0.063}}}, "structure": {"cell": {"a": 6.022, "b": 10.425, "c": 6.484, "beta": 108.01}, "sites": [["K", "2a", 0, 0, 0], ["K", "4g", 0, 0.3275, 0], ["Ca", "4h", 0, 0.1664, 0.5], ["U", "2d", 0, 0.5, 0.5], ["O", "4i", 0.2578, 0, 0.6895], ["O", "8j", 0.2163, 0.3468, 0.689]], "relaxed_in": "r²SCAN+U (U = 1 eV on uranium)", "starting_structure": "a calculated one from the Alexandria database"}, "ground_state": {"method": "r²SCAN+U", "program": "dft", "energy_above_hull_meV_per_atom": 0, "magnetic_order": "ferromagnetic", "kind_of_order_is_decided_in_this_method": false}, "notes_on_the_results": {"notes": ["In 10²¹ V/m², Vzz comes out as +33.3 (asymmetry 0.01) at U. That isn't given as a value, since the f shell may be partly filled, and this calculation can't be relied on for which of its orbitals are filled.", "The remaining notes are on the crystal's structure and ground state.", "The magnetic order is undecided, since the lowest states are too close to rank with confidence.", "The electrons with a U may settle in several states, and this is the lowest that a search found in this cell."]}, "run_times": {"this_property": ["r²SCAN+U single point with electric field gradients (12 atoms, 192 k-points, spin-polarised): 14 s on 16 vCPUs (AMD EPYC)."]}}